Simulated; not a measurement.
{"formula": "LaPdBi", "space_group": "F-43m", "property": "lattice thermal conductivity", "of": {"temperature_K": 600}, "method": {"name": "the phonons' Boltzmann equation with three-phonon, four-phonon and isotope scattering, and wave-like tunnelling between branches, on forces from r²SCAN+rVV10", "program": "The DFT code, phono3py 4.13 and FourPhonon 1.3, with our own scripts for the force constants", "known_error": "In our test of r²SCAN near 300 K on 44 crystals that are bonded in three dimensions, it lay typically 13% above single crystals' measured values and 50% above polycrystals', and one in ten was off by a factor of 2."}, "notes": ["The crystal is taken as perfectly ordered, and any mixing of its elements on one kind of site, as in a solid solution, would usually lower the conductivity, and greatly if their masses differ widely.", "The conductivity is a mean over directions, for the perfect lattice as it is at 0 K, whether or not that survives to this temperature.", "The force constants were fitted to the forces in 78 randomly displaced supercells, with Born charges found by perturbation theory with r²SCAN.", "The strongest bonds set the cubic forces' share, which says little of a loosely held atom.", "The carriers' medians are weighted by the heat that each mode carries, and that of the free path needn't be the product of the other two. These medians follow whichever modes still carry the heat, so more scattering can raise them.", "Branches are counted from the lowest at each wavevector.", "The phonons' mesh has 4,913 wavevectors, and a listed mode's share of the heat is that of all its equivalent wavevectors together. The modes nearest Γ also stand for the longer waves that the mesh misses, so their shares, and those of the lowest frequencies, depend on the mesh. The four-phonon rates are sampled at random, so the lifetime and share of a mode that is scattered mostly that way can be far off.", "Tunnelling between branches is in the conductivity, and is left out of the shares of the heat and of the medians.", "Wavevectors q are in the reciprocal axes of the conventional cell.", "The vibrations are calculated without spin–orbit coupling, which can shift them with such heavy atoms.", "The remaining notes are on the crystal's structure and ground state.", "The ground state's two gaps alone don't show whether spin–orbit coupling has inverted the bands.", "Without spin–orbit coupling, the gap in r²SCAN+rVV10 of a compound of Pb, Bi or Po can be far wider than the real one, as it is in PbTe and Bi₂Te₃.", "With spin–orbit coupling a gap in r²SCAN+rVV10 is usually too narrow, unless the bands are inverted, so it needn't be nearer the real one than the gap without."], "structure": {"cell": {"a": 6.888}, "sites": [["La", "4a", 0, 0, 0], ["Pd", "4c", 0.25, 0.25, 0.25], ["Bi", "4b", 0.5, 0.5, 0.5]], "relaxed_in": "r²SCAN+rVV10", "starting_structure": "a calculated one from the Materials Project"}, "values": {"conductivity_W_per_m_K": 1.4, "isotopically_pure_conductivity_W_per_m_K": 1.4, "conductivity_in_100_nm_grains_W_per_m_K": 1.2, "frequency_below_which_heat_is_carried_in_100_nm_grains_cm-1": {"50%": 54, "90%": 88}, "percent_of_heat_by_the_lowest_three_branches_in_100_nm_grains": 85, "lattice_thermal_diffusivity_mm2_per_s": 0.95, "isochoric_heat_capacity_MJ_per_m3_K": 1.51, "heat_carriers": {"median_free_path_nm": 9.7, "median_speed_km_per_s": 1.8, "median_lifetime_ps": 4.4, "percent_of_heat_capacity_that_carries_half_the_heat": 2.2}, "frequency_below_which_heat_is_carried_cm-1": {"50%": 48, "90%": 85}, "percent_of_heat_by_frequency_cm-1": {"0 to 20": 15, "20 to 30": 15, "30 to 40": 11, "40 to 50": 13, "50 to 60": 13, "60 to 70": 11, "70 to 80": 9, "80 to 90": 5, "90 to 100": 3, "over 100": 4}, "percent_of_heat_by_branch": {"1": 22, "2": 29, "3": 36, "4": 3, "5": 4, "6": 2, "7 to 9": 3}, "modes_that_carry_the_most_heat": [{"branch": 3, "at": "q = (2/17, 0, 0)", "equivalent_wavevectors": 6, "frequency_cm-1": 22, "speed_km_per_s": 3.8, "lifetime_ps": 44, "percent_of_heat": 5.0}, {"branch": 3, "at": "q = (1/17, 1/17, 1/17)", "equivalent_wavevectors": 8, "frequency_cm-1": 18, "speed_km_per_s": 3.6, "lifetime_ps": 31, "percent_of_heat": 4.3}, {"branch": 3, "at": "q = (3/17, 1/17, 1/17)", "equivalent_wavevectors": 24, "frequency_cm-1": 35, "speed_km_per_s": 3.6, "lifetime_ps": 11, "percent_of_heat": 3.3}, {"branch": 2, "at": "q = (1/17, 1/17, 1/17)", "equivalent_wavevectors": 8, "frequency_cm-1": 10, "speed_km_per_s": 2.1, "lifetime_ps": 49, "percent_of_heat": 2.3}, {"branch": 1, "at": "q = (1/17, 1/17, 1/17)", "equivalent_wavevectors": 8, "frequency_cm-1": 10, "speed_km_per_s": 2.1, "lifetime_ps": 49, "percent_of_heat": 2.3}, {"branch": 3, "at": "q = (2/17, 2/17, 0)", "equivalent_wavevectors": 12, "frequency_cm-1": 29, "speed_km_per_s": 3.5, "lifetime_ps": 13, "percent_of_heat": 2.1}, {"branch": 2, "at": "q = (2/17, 2/17, 0)", "equivalent_wavevectors": 12, "frequency_cm-1": 18, "speed_km_per_s": 2.1, "lifetime_ps": 28, "percent_of_heat": 1.7}, {"branch": 2, "at": "q = (3/17, 3/17, 1/17)", "equivalent_wavevectors": 24, "frequency_cm-1": 27, "speed_km_per_s": 2.0, "lifetime_ps": 19, "percent_of_heat": 1.6}], "heat_capacity_weighted_anharmonic_linewidth_percent_of_frequency": 3.1, "that_linewidth_without_four_phonon_scattering_percent": 1.7, "cubic_forces_at_classical_thermal_displacements_percent_of_harmonic": 24, "four_phonon_percent_of_heat_carrying_phonons_scattering": 20, "tunnelling_percent_of_conductivity": 5}, "ground_state": {"method": "r²SCAN+rVV10", "program": "dft", "energy_above_hull_meV_per_atom": 0, "magnetic_order": "none"}, "notes_on_the_results": {"notes": ["The conductivity would be 37% higher without four-phonon scattering, and 2% higher in the relaxation-time approximation.", "Our own correction for the longest sound waves, which phono3py's mesh samples poorly, gives 8% of the conductivity.", "The grains' walls are taken to scatter every phonon. The conductivity in grains includes 0.07 W/(m K) of tunnelling, which was calculated again with the walls' scattering added to the modes' widths.", "Tunnelling isn't calculated again for the mean values without four-phonon scattering and with one isotope of each element, but is held at 0.07 W/(m K).", "By the fitted force constants, the lowest optical mode at Γ is 103 cm⁻¹, with 65% of its kinetic energy on Pd and 35% on Bi; and the lowest mode of the waves that double the cell, at L, is 62 cm⁻¹, moving the atoms mostly across the wavevector, with 53% of its kinetic energy on Pd, 29% on Bi and 18% on La. A mode can be low because its atoms are heavy, so these shares needn't show which atom is held most loosely.", "A separate calculation of its harmonic spectrum, by frozen waves, found no imaginary mode at its own wavevectors."]}, "run_times": {"this_property": ["Drawing of randomly displaced supercells: 1 s on 4 vCPUs (Intel Xeon).", "r²SCAN+rVV10 single point, 82 runs: from 12 s (27 atoms, 18 k-points) to 81 s (30 atoms, 4×4×4 k-mesh) on 16 vCPUs, summing to 39 min.", "r²SCAN DFPT permittivity and Born charges with their ground state (3 atoms, 8×8×8 k-mesh, 12×12×12 k-mesh for the density and further k-points of its own for the field's response): 72 s on 4 vCPUs (AMD EPYC).", "phono3py and FourPhonon, phonon Boltzmann transport with three-phonon scattering and randomly sampled four-phonon processes, after a fit of force constants to given forces (3 atoms, 4,913 three-phonon q-points): 80 s on 16 vCPUs (Intel Xeon).", "Together these used 11 vCPU-hours."]}}